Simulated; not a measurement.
{"formula": "Sc3ZnO", "space_group": "P6_3/m", "property": "magnetic ground state among collinear orders", "method": {"name": "r²SCAN", "program": "dft", "known_error": "On metals with no moment on V to Ni or in an f shell in our tests, it told rightly whether a magnet has a net moment or is an antiferromagnet in 4 of 7, gave moments to 7 of 18 that have no magnetic order, and made weak magnets' moments several times too large. Its competing phases and elements may have used any of our builds. Put on one zero, their energies agreed within 0.13 meV per atom in nine of ten, but about one magnetic run in fifty ended in another state."}, "notes": ["The moments are spins alone, and a site's is that within a sphere whose radius is about 0.4 of its atom's shortest bond.", "The polarisation is averaged over about 0.1 eV.", "r²SCAN can give a metal moments that are too large, or that the real one lacks, and can choose the wrong order."], "caution": "Some of these results are doubtful; see the notes after them.", "structure": {"cell": {"a": 6.107, "c": 5.167}, "sites": [["Sc", "6h", 0.3364, 0.1336, 0.25], ["Zn", "2c", "1/3", "2/3", 0.25], ["O", "2b", 0, 0, 0]], "relaxed_in": "r²SCAN", "starting_structure": "a calculated one from the Alexandria database"}, "values": {"magnetic_order": "ferromagnetic", "kind_of_order_is_decided_in_this_method": false, "net_moment_μB_per_formula_unit": 1.01, "magnetisation_T": 0.14, "site_moments_μB": {"Sc": 0.16, "Zn": -0.03}, "spin_polarisation_at_fermi_level_percent": 81, "list_of_orders": [{"order": "parallel spins", "energy_meV_per_magnetic_atom": 0}, {"order": "spins opposed in 2/3 of the Sc–Sc pairs at 3.10 Å and all at 4.42 Å (0.2 μB on only 1/3 of the Sc)", "energy_meV_per_magnetic_atom": 5.3}, {"order": "no moments", "energy_meV_per_magnetic_atom": 55}]}, "ground_state": {"method": "r²SCAN", "program": "dft", "energy_above_hull_meV_per_atom": 62}, "notes_on_the_results": {"notes": ["By their coarse meshes of k-points, the list's energies can be several meV off.", "The crystal lies 62 meV per atom above another structure of this formula, one from OQMD in space group Pm-3m.", "The magnetic order is undecided, since a rougher run with opposed spins, which are slight within the atomic spheres, ended near or below parallel spins and wasn't followed up. The values are for the lowest of the other states. The pairs that O bridges at over 140° are Sc–O–Sc at 4.42 Å (180°).", "No state is clearly lower than this one, of those found from 12 collinear starts. The list's distances and energies, per Sc, are from rougher runs with fewer k-points, on the structure relaxed from parallel spins. With the two compared states relaxed and with the full k-points, the best other state lies 5.3 meV per Sc higher. One rougher run, whose opposed spins are slight within the atomic spheres, ended 4.0 meV per Sc above parallel spins, and isn't counted among the other states. So parallel spins may lead by less or not at all."]}}